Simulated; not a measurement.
{"formula": "Ba2DyCu3O7", "space_group": "Pmmm", "property": "Bader charges", "method": {"name": "r²SCAN, with Bader's analysis of the density", "program": "our DFT code", "known_error": "In our tests on ten compounds of lanthanides with 4f in the core, our DFT code's charge on the lanthanide was 0.03 to 0.08 e higher than VASP's, and no other element's differed by more."}, "notes": ["Sites are numbered by element in the order of the structure's list, and are given only where an element's atoms differ by 0.05 e or more.", "A Bader charge is not an oxidation state: in a salt it's usually smaller, and in an alloy it also counts how the atoms share the space.", "Our own script averages the atoms' charges, and gives any maximum of the density on a bond between two like atoms of a non-metal or metalloid to those atoms.", "Electrons between the atoms, as in an electride, count as an atom's unless the density has a maximum there.", "The remaining notes are on the crystal's structure and ground state.", "Dy is calculated as trivalent, with its 4f electrons held in the core, so their moment and levels are left out. Its PAW file is pslibrary's, regenerated with an added f projector that was set by agreement with VASP.", "Without a U, r²SCAN can turn an insulating oxide or halide with moments into a metal.", "r²SCAN can give a metal moments that are too large, or that the real one lacks, and can choose the wrong order."], "structure": {"cell": {"a": 3.818, "b": 3.866, "c": 11.631}, "sites": [["Ba", "2q", 0, 0, 0.3178], ["Dy", "1a", 0, 0, 0], ["Cu", "1h", 0.5, 0.5, 0.5], ["Cu", "2t", 0.5, 0.5, 0.1449], ["O", "1d", 0.5, 0, 0.5], ["O", "2r", 0, 0.5, 0.1218], ["O", "2s", 0.5, 0, 0.1221], ["O", "2t", 0.5, 0.5, 0.341]], "relaxed_in": "r²SCAN", "starting_structure": "a calculated one from the Materials Project"}, "values": {"mean_charges_e": {"Ba": 1.55, "Dy": 2.2, "Cu": 1.11, "O": -1.24}, "charges_of_unlike_sites_e": {"Cu1": 1.08, "Cu2": 1.13, "O1": -1.16, "O2": -1.25, "O3": -1.25, "O4": -1.24}, "mean_basin_volumes_Å3": {"Ba": 21.8, "Dy": 12.7, "Cu": 10.4, "O": 12.1}}, "ground_state": {"method": "r²SCAN", "program": "our DFT code", "energy_above_hull_meV_per_atom": 9, "magnetic_order_without_4f_moments": "antiferromagnetic"}, "run_times": {"this_property": ["Our DFT code, r²SCAN single point with Bader charges (26 atoms, 243 k-points, spin-polarised): 46 s on 16 vCPUs (AMD EPYC)."]}}